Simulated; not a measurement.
{"formula": "Sr2MgPt3Ge4", "space_group": "P-4m2", "property": "orbital make-up of the electronic states", "method": {"name": "r²SCAN, with Löwdin's projections of the states", "program": "our DFT code", "known_error": "In our tests on 61 crystals, our DFT code and VASP agreed within 0.05 eV on a centre and 1 point on a share nine times in ten, but another choice of orbitals often changes a share by 10 to 60% of itself, and typically moves a centre by 0.1 eV, or by 0.3 for an early metal's d and 0.7 for a metal's p."}, "notes": ["Our DFT code projects the states on free atoms' orbitals, made orthogonal by Löwdin's method, and our own script averages over energy, so counts and shares are approximate.", "A shell's centre is the mean energy of the middle 80% of its filled states, over all its element's atoms, and its marks are the means around their 10% and 90% points. Its count includes its share of the bonds, so a formally empty shell has one too.", "Energies are from the Fermi level, and states are counted down to −12 eV, or −17 for Ge 4s and Ge 4p. A shell may have gaps between its marks, so its centre is a mean and needn't be a level. Weight in a distant band can pull a mark far out, and the centre too.", "Densities of states are of both spins, and are converged to about 5%, except beside narrow peaks and in dips. Those at the Fermi level are averaged over about 0.1 eV, so beside a steep edge they take in its tail.", "The rest of the states lies in shells that aren't named, such as most elements' outer s, or in no orbital, as between the atoms. Most metals' empty p shells aren't projected on, so their neighbours' counts and shares take in part of that weight.", "The empty d shell of Sr is projected on for the shares, and not for the counts.", "The d shell of Sr is wide enough to take in part of the neighbours' states, so its weight at the Fermi level can be too high.", "These states are calculated without spin–orbit coupling, which would split Pt 5d."], "values": {"filled_shells": {"Pt 5d": {"electrons_per_atom": 9.1, "centre_eV": -3.64, "lower_mark_eV": -5.4, "upper_mark_eV": -1.7}, "Ge 4s": {"electrons_per_atom": 1.6, "centre_eV": -8.76, "lower_mark_eV": -10.7, "upper_mark_eV": -2.7}, "Ge 4p": {"electrons_per_atom": 3.2, "centre_eV": -3.08, "lower_mark_eV": -6.0, "upper_mark_eV": -0.5}}, "states_at_the_fermi_level_per_eV_per_atom": 0.44, "mean_states_per_eV_per_atom_in_ranges_from_the_fermi_level": {"−1.5 to 0 eV": 0.51, "−0.3 to 0 eV": 0.45, "0 to 0.3 eV": 0.42, "0 to 1.5 eV": 0.31}, "shares_at_the_fermi_level_percent": {"Ge 4p": 46, "Pt 5d": 23, "Sr 4d": 17, "Ge 4s": 5, "the rest": 8}, "states_at_the_fermi_level_per_eV_per_atom_of_its_element": {"Sr 4d": 0.38, "Pt 5d": 0.33, "Ge 4s": 0.055, "Ge 4p": 0.51}}, "structure": {"cell": {"a": 4.385, "c": 10.521}, "sites": [["Sr", "2g", 0, 0.5, 0.256], ["Mg", "1a", 0, 0, 0], ["Pt", "1b", 0.5, 0.5, 0], ["Pt", "2g", 0, 0.5, 0.6175], ["Ge", "1c", 0.5, 0.5, 0.5], ["Ge", "1d", 0, 0, 0.5], ["Ge", "2g", 0, 0.5, 0.8576]], "relaxed_in": "r²SCAN", "starting_structure": "a calculated one from the Alexandria database"}, "ground_state": {"method": "r²SCAN", "program": "our DFT code", "energy_above_hull_meV_per_atom": 43, "magnetic_order": "none"}, "notes_on_the_results": {"notes": ["Within 1.5 eV of the Fermi level the density of states, per eV and atom and averaged over about 0.1 eV, is highest (0.62) at −0.60 eV. Within 1.5 eV of the Fermi level it is lowest (0.22) at +1.45 eV."]}, "run_times": {"this_property": ["Our DFT code, r²SCAN single point with density of states, 2 runs (10 atoms, 256 k-points, 1,575-point k-mesh for the density of states): 29 to 36 s each on 16 vCPUs (AMD EPYC).", "Of these, the runs added for the analysis of the shells (methods run: r²SCAN) used 7.7 vCPU-minutes.", "Of these, the runs added for the analysis of the Fermi level (methods run: r²SCAN) used 9.6 vCPU-minutes.", "A calculation may also rest on runs that weren't added for it."]}}